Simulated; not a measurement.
{"formula": "YPd3", "space_group": "Pm-3m", "property": "relaxed structure and ground state", "method": {"name": "PBE", "program": "dft", "in_general": "The crystal is relaxed with density functional theory in a plane-wave PAW code, using PBE, a GGA functional, with spin. DFT starts from a learned potential's guess (PET-MAD or PET-OMat) where that lies near the starting structure, and from the starting structure too where the guess goes far. A few collinear magnetic orders are tried wherever a moment survives, and the relaxation keeps the starting symmetry unless such an order lowers it. All this is at 0 K, for perfectly ordered crystals, without zero-point energy, spin–orbit coupling, a Hubbard U or long-range dispersion forces."}, "structure": {"cell": {"a": 4.128}, "sites": [["Y", "1a", 0, 0, 0], ["Pd", "3c", 0, 0.5, 0.5]], "relaxed_in": "PBE", "starting_structure": "a measured one from the Crystallography Open Database", "before_relaxation": {"space_group": "Pm-3m", "cell": {"a": 4.068}, "sites": [["Y", "1a", 0, 0, 0], ["Pd", "3c", 0, 0.5, 0.5]]}}, "values": {"volume_Å3_per_atom": 17.59, "density_g_per_cm3": 9.63, "formation_energy_eV_per_atom": -0.863, "band_gap_eV": 0.0, "magnetic_order": "none"}, "measured": ["Measured at an unlisted temperature: a = 4.068 Å (Loebich and Raub, Journal of the Less-Common Metals 30, 47, 1973; COD 1522384). The relaxed volume is 4.5% larger."], "notes_on_the_results": {"notes": ["Relaxed YPd₃: space group Pm-3m, 4 atoms in the primitive cell, 17.59 Å³ per atom, 9.63 g/cm³", "Neighbours: Y has 12 Pd at 2.92 Å [cuboctahedron]. Pd has 4 Y at 2.92 Å and 8 Pd at 2.92 Å [cuboctahedron].", "Formation energy: −0.863 eV per atom, from hcp Y (space group P6_3/mmc) and fcc Pd (space group Fm-3m).", "Magnetism: no moments. No lower state came from starting with parallel spins.", "Band gap (PBE): none, so it is a metal. The density of states at the Fermi level, averaged over about 0.1 eV, is 0.44 per eV per atom."]}, "run_times": {"this_calculation": ["PBE single point, 4 runs (4 atoms): from 3 s (500 k-points, spin-polarised, light settings) to 5 s (128 k-points, spin-polarised) on 4 vCPUs (AMD EPYC), summing to 16 s.", "PBE relaxation, 2 runs (4 atoms, 5 steps): 5 s (9×9×9 k-mesh) and 9 s (3,456 k-points) on 4 vCPUs (AMD EPYC).", "PBE single point with band energies (4 atoms, 686 k-points, bands at 118 k-points): 6 s on 4 vCPUs (AMD EPYC).", "Together these used 2.4 vCPU-minutes."]}}